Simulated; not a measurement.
{"formula": "BiSnSbO6", "space_group": "P-31c", "property": "point defect", "of": {"defect": "Sn on Sb's site"}, "method": {"name": "r²SCAN supercell at one k-point, searched from several starting structures in PBEsol, relaxed in VASP, given its energies by single points in our DFT code, corrected for its size, and set against HSE06's band edges", "program": "VASP 6.6.1 for the supercells' structures, with our DFT code for their energies, our DFT code for the band edges and the permittivity, and pydefect 0.10.1 for the correction", "known_error": "This sort of defect wasn't checked systematically, but donors' levels deeper than 0.1 eV were 0.4 eV from measured ones on average, and anion vacancies' 0.6 eV; formation energies were 0.5 eV off for Schottky and Frenkel pairs, nearly all in halides, and a like calculation of neutral oxygen vacancies was 0.8 eV off. All those tests but the oxygen vacancies' had VASP's energies for the supercells, and not our DFT code's. The cells weren't relaxed again in our DFT code, which would usually change the energies only slightly."}, "notes": ["Charges from +1 to −1 were calculated, in a supercell of 72 atoms whose images lie 9.9 Å apart. There, at one mean-value k-point, away from Γ, VASP relaxed nine defect structures with PBEsol, and then, with r²SCAN, the best at each charge that the defect held. A relaxation stops, often at its first step in the second functional, once it is predicted to gain under 4 meV more in the first or 8 meV in the second, and that gain is counted. One that runs out of steps may have up to 50 meV left. The size correction (after Kumagai and Oba) uses a static permittivity of 23 to 24 by axis.", "Only the nearest neighbours are listed, so longer bonds may be left out. In such a compound of Bi, HSE06's gap may be too wide as well as too narrow, and the levels' depths err with it. The edges' error also passes into the formation energies of charged states, and of those with a shallow or localised carrier.", "The remaining notes are on the crystal's structure and ground state.", "With spin–orbit coupling a gap in r²SCAN is usually too narrow, so it needn't be nearer the real one than the gap without."], "caution": "Some of these results are doubtful; see the notes after them.", "structure": {"cell": {"a": 5.359, "c": 9.925}, "sites": [["Bi", "2b", 0, 0, 0], ["Sn", "2c", "1/3", "2/3", 0.25], ["Sb", "2d", "2/3", "1/3", 0.25], ["O", "12i", 0.0104, 0.3699, 0.6395]], "relaxed_in": "r²SCAN", "starting_structure": "a calculated one from the Alexandria database"}, "values": {"host_band_gap_eV": 3.44, "stable_charges": [0, -1], "transition_levels": [{"charges": "0/-1", "above_valence_band_eV": 0.02, "below_conduction_band_eV": 3.43, "kind": "shallow acceptor"}], "formation_energy_with_fermi_level_at_valence_band_top_eV": {"0": 1.85, "-1": 1.87}, "formation_energy_with_fermi_level_in_mid_gap_eV": 0.15, "growth_for_these_energies": {"favours_the_defect": "most", "chemical_potentials_from_elements_at_0_K_eV": {"Sn": -3.41, "Sb": -2.97}, "in_equilibrium_with": ["the phases into which the crystal would decompose, in its place", "O₂ gas at 1000 K and 1 bar", "solid BiSbO₄ from the Materials Project", "solid Bi₂Sn₂O₇ from OQMD"]}, "opposite_growth": {"chemical_potentials_from_elements_at_0_K_eV": {"Sn": -3.41, "Sb": -2.34}, "in_equilibrium_with": ["the phases into which the crystal would decompose, in its place", "solid SnO₂ from the Materials Project", "solid BiSbO₄ from the Materials Project", "solid BiSb₃O₈ from our own calculations"], "adds_to_formation_energy_eV": 0.63}}, "ground_state": {"method": "r²SCAN", "program": "our DFT code", "energy_above_hull_meV_per_atom": 29, "magnetic_order": "none"}, "notes_on_the_results": {"notes": ["Aligned by the mean electrostatic potential, HSE06's valence-band top lies 0.48 eV below r²SCAN's, and its conduction-band bottom 0.21 eV above r²SCAN's, whose gap is 2.75 eV with the supercell's settings. These values leave out spin–orbit coupling, which narrows the ground state's gap by 0.38 eV. Unless it is said below, a deep level stays put while those edges move, so its depth changes by that edge's shift.", "The formation energies and levels are from single points in our DFT code with r²SCAN, at the same k-point, on the structures that VASP relaxed: the perfect cell's and the defect's at charges of +1 and −1, and also as the trapped hole distorts it. The elements' energies are our DFT code's too, as the chemical potentials are. The structures, the spins, the orbitals that decide which states count and the band masses are VASP's. So are r²SCAN's own gap and band edges above.", "The level (0/−1) is shallow: no deeper state of its hole was found by a search that began in PBEsol, and a hydrogen-like model with a calculated band mass of 0.66 free-electron masses binds it by roughly 0.016 eV.", "At a charge of −1, it has 6 O at 2.06 Å, where Sb had 6 O at 1.99 Å.", "These energies put the crystal 29 meV per atom above its competing phases of other formulas, which is within the functional's error, so it is taken as level with them, which narrows the chemical potentials' range or fixes them.", "With the Fermi level at the valence-band top, the formation energy is 3.29 eV at a charge of +1. By these runs that charge is never stable, and in a larger cell the defect may not keep it.", "O₂ is taken as no richer than at 1000 K and 1 bar, and all else is at 0 K. With the Fermi level less than 1.58 eV below the conduction-band bottom its energy is below zero, so it would form until it had pushed the Fermi level back.", "The remaining notes are on the crystal's structure and ground state.", "Without spin–orbit coupling, a wide gap in r²SCAN of an oxide of Bi is typically within about 10% of the measured edge of absorption."]}, "run_times": {"this_property": ["Our DFT code, r²SCAN single point, 5 runs: from 13 s (18 atoms, 48 k-points) to 48 s (72 atoms, 1 k-point, charged cell) on 4 vCPUs, summing to 2.8 min.", "Our DFT code, HSE06 single point (18 atoms, 48 k-points): 42 s on 16 vCPUs (AMD EPYC).", "Our DFT code, r²SCAN single point with band energies (18 atoms, 75 k-points, bands at 4 k-points): 10 s on 4 vCPUs (AMD EPYC).", "Our DFT code, r²SCAN DFPT Γ-point phonons, permittivity and Born charges with their ground state (18 atoms, 48 k-points, further k-points of its own for the field's response): 47 s on 16 vCPUs (AMD EPYC).", "pydefect, finite-size charge corrections, 13 runs: 2 to 5 s each on 4 vCPUs, summing to 37 s.", "Our DFT code, r²SCAN single point with band energies (18 atoms, 75 k-points, bands at 14 k-points): 11 s on 4 vCPUs (Intel Xeon).", "Its runs, timed or not, include those on the perfect crystal, and any on an element, but not those behind its hull of competing phases."]}}